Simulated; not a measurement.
{"formula": "Ti2RuRh9", "space_group": "P4/mmm", "property": "Bader charges", "method": {"name": "r²SCAN, with Bader's analysis of the density", "program": "our DFT code", "known_error": "In our tests on over 100 crystals, our DFT code's and VASP's mean charges of an element differed by 0.01 e in the median, and by about 0.3 e at most, in perchlorates, where our DFT code's match a calculation with all the electrons."}, "notes": ["Sites are numbered by element in the order of the structure's list, and are given only where an element's atoms differ by 0.05 e or more.", "A Bader charge is not an oxidation state: in a salt it's usually smaller, and in an alloy it also counts how the atoms share the space.", "Our own script averages the atoms' charges, and gives any maximum of the density on a bond between two like atoms of a non-metal or metalloid to those atoms.", "Electrons between the atoms, as in an electride, count as an atom's unless the density has a maximum there."], "structure": {"cell": {"a": 3.805, "c": 11.486}, "sites": [["Ti", "2g", 0, 0, 0.3384], ["Ru", "1a", 0, 0, 0], ["Rh", "1c", 0.5, 0.5, 0], ["Rh", "2e", 0, 0.5, 0.5], ["Rh", "2h", 0.5, 0.5, 0.3314], ["Rh", "4i", 0, 0.5, 0.1632]], "relaxed_in": "r²SCAN", "starting_structure": "a calculated one from the Alexandria database"}, "values": {"mean_charges_e": {"Ti": 1.56, "Ru": 0.24, "Rh": -0.37}, "charges_of_unlike_sites_e": {"Rh1": -0.09, "Rh2": -0.54, "Rh3": -0.52, "Rh4": -0.29}, "mean_basin_volumes_Å3": {"Ti": 8.9, "Ru": 13.4, "Rh": 15.0}}, "ground_state": {"method": "r²SCAN", "program": "our DFT code", "energy_above_hull_meV_per_atom": 16, "magnetic_order": "none"}, "run_times": {"this_property": ["Our DFT code, r²SCAN single point with Bader charges (12 atoms, 486 k-points): 44 s on 4 vCPUs (Intel Xeon)."]}}